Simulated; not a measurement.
{"formula": "CoGa2IO8", "space_group": "Cmmm", "property": "refractive index and optical absorption", "method": {"name": "r²SCAN by independent particles, moved to HSE06's gap, without excitons, local fields, phonons or spin–orbit coupling", "program": "dft"}, "notes": ["The onsets share the error of HSE06's gap. In our tests on eight compounds of Cr, Fe, Co or Ni without moments, HSE06's gap was always wider than the measured one, by 0.5 to 2.3 eV, about as much as it lay above plain r²SCAN's."], "caution": "Some of these results are doubtful; see the notes after them.", "structure": {"cell": {"a": 6.276, "b": 6.661, "c": 5.843}, "sites": [["Co", "2a", 0, 0, 0], ["Ga", "4l", 0, 0.5, 0.2355], ["I", "2d", 0, 0, 0.5], ["O", "4g", 0.2993, 0, 0], ["O", "4h", 0.3049, 0, 0.5], ["O", "8n", 0, 0.1846, 0.2542]], "relaxed_in": "r²SCAN", "starting_structure": "a calculated one from the Alexandria database"}, "values": {"refractive_index_at_long_wavelengths": 2.18, "electronic_permittivity": 4.74, "refractive_index_at_589_nm": 2.27, "refractive_index_at_589_nm_by_polarisation": {"along a": 2.3, "along b": 2.13, "along c": 2.39}, "birefringence_at_long_wavelengths": 0.238, "birefringence_at_589_nm": 0.257, "abbe_number": null, "onset_of_direct_absorption_at_1_per_μm_eV": 2.75, "onset_above_band_gap_eV": 0.52, "onset_of_direct_absorption_at_10_per_μm_eV": 3.89, "direct_absorption_at_589_nm_per_μm": 0, "efficiency_of_an_ideal_solar_cell_0.5_μm_thick_by_direct_absorption_percent": 6.9}, "ground_state": {"method": "r²SCAN", "program": "dft", "energy_above_hull_meV_per_atom": 37, "magnetic_order": "none", "kind_of_order_is_decided_in_this_method": false}, "notes_on_the_results": {"notes": ["The shift to HSE06's gap, of 1.52 eV, is probably set by d or f levels. It would then be false for the other transitions, and this spectrum far from the real one.", "Every transition is moved up by 1.52 eV, which makes the least direct gap 2.50 eV, as in HSE06. The band gap in HSE06 is 2.23 eV, and without phonons nothing is absorbed between the two.", "The transition across r²SCAN's least direct gap, at Γ, is forbidden or nearly so: its Kane energy 2|p|²/m is under 0.01 eV. The first transition at that point whose mean Kane energy is 1 eV or more lies 1.20 eV higher.", "Some polarisation reaches 1 per μm at 2.70 eV, and at 3.12 eV all of them do, a spread of 0.42 eV. By axis, it is first reached at 2.70 eV along a, 2.76 eV along b and 3.12 eV along c.", "Up to 9 eV, the mean ε₂, smoothed by 0.1 eV, has peaks of 5.7 at 5.1 eV, 3.4 at 7.3 eV and 3.7 at 7.9 eV.", "The mean index rises by 0.1063 from 656 to 486 nm, for an Abbe number of 12.0, which doesn't count, since the crystal absorbs at or near those wavelengths.", "Sunlight (AM1.5G) offers 10.1 mA/cm² above the band gap of 2.23 eV, of which a film 500 nm thick on a mirror, with no reflection at its front, absorbs 3.9 by direct transitions. With only the radiative loss of a perfect absorber with that gap, a film's efficiency would be 6.9%. That is as uncertain as the absorption near the edge.", "The shift exceeds the gap that it corrects, so the strength of the absorption near the edge is uncertain. If p, d or f levels of I form a band edge, spin–orbit coupling mixes them, which can brighten a weak or forbidden transition, though not one that parity forbids, and can shrink the spread between polarisations.", "If this gap lies between the filled and the empty d levels of Co, HSE06 may overstate it, since in pyrite it sets such levels over 1 eV farther apart than GW does (Zhang and Jiang, 2021, Front. Chem. 9, 747972). The onsets would then be too high, and the index too low.", "The remaining notes are on the crystal's structure and ground state.", "A rougher run with a net moment of 2 μB held in the primitive cell lay 23 meV per atom lower, so a state with moments probably lies lower.", "At its size, the gap in r²SCAN is typically 20 to 40% too narrow, by our tests, and can be under half the real one."], "on_the_method": {"known_error": "In our test on pyrite, in which so large a shift was set by d levels, this method put the edge of absorption over 1 eV too high."}}, "run_times": {"this_property": ["HSE06 single point with band energies (12 atoms, 180 k-points, bands at 7 k-points): 11 s on 16 vCPUs (AMD EPYC).", "r²SCAN single point with independent-particle optics (12 atoms, 256 k-points, 90 bands, k·p interpolation between the k-points): 71 s on 4 vCPUs (Intel Xeon).", "r²SCAN single point with independent-particle optics (12 atoms, 256 k-points, 1 k-point for the optics, 21 empty bands): 31 s on 4 vCPUs (Intel Xeon).", "Together these used 9.7 vCPU-minutes."]}}